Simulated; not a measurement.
{"formula": "SnGeS3", "space_group": "P2_1/c", "property": "orbital make-up of the electronic states", "method": {"name": "r²SCAN+rVV10, with Löwdin's projections of the states", "program": "our DFT code", "known_error": "In our tests on 61 crystals, our DFT code and VASP agreed within 0.05 eV on a centre and 1 point on a share nine times in ten, but another choice of orbitals often changes a share by 10 to 60% of itself, and typically moves a centre by 0.1 eV, or by 0.3 for an early metal's d and 0.7 for a metal's p."}, "notes": ["Our DFT code projects the states on free atoms' orbitals, made orthogonal by Löwdin's method, and our own script averages over energy, so counts and shares are approximate.", "A shell's centre is the mean energy of the middle 80% of its filled states, over all its element's atoms, and its marks are the means around their 10% and 90% points. Its count includes its share of the bonds, so a formally empty shell has one too.", "Energies are from the valence-band top, and states are counted down to −17 eV. A shell may have gaps between its marks, so its centre is a mean and needn't be a level. Weight in a distant band can pull a mark far out, and the centre too.", "The shares of the highest filled and the lowest empty state are means over any states that are degenerate with them. Those within 0.3 eV can differ, since a flatter band nearby can outweigh that state.", "The rest of the states lies in shells that aren't named, such as most elements' outer s, or in no orbital, as between the atoms.", "These states are calculated without spin–orbit coupling, which would split Sn 5p.", "The remaining notes are on the crystal's structure and ground state.", "The gap in r²SCAN+rVV10 is typically 20 to 30% too narrow, by our tests."], "caution": "The crystal's structure or ground state is in some doubt; see the notes after the results.", "values": {"filled_shells": {"Sn 5s": {"electrons_per_atom": 1.9, "centre_eV": -5.2, "lower_mark_eV": -8.6, "upper_mark_eV": -0.7}, "Sn 5p": {"electrons_per_atom": 1.6, "centre_eV": null, "lower_mark_eV": null, "upper_mark_eV": -1.2}, "Ge 4s": {"electrons_per_atom": 1.2, "centre_eV": -10.7, "lower_mark_eV": -15.1, "upper_mark_eV": -6.6}, "Ge 4p": {"electrons_per_atom": 2.2, "centre_eV": null, "lower_mark_eV": null, "upper_mark_eV": -3.1}, "S 3p": {"electrons_per_atom": 4.5, "centre_eV": -3.06, "lower_mark_eV": -6.5, "upper_mark_eV": -1.1}}, "shares_within_0.3_eV_of_the_valence_band_top_percent": {"S 3p": 62, "Sn 5s": 23, "Sn 5p": 11, "Ge 4p": 1, "Ge 4s": 1, "the rest": 3}, "shares_within_0.3_eV_of_the_conduction_band_bottom_percent": {"S 3p": 38, "Ge 4s": 25, "Sn 5p": 15, "Ge 4p": 7, "Sn 5s": 1, "the rest": 14}, "shares_of_the_highest_filled_state_percent": {"S 3p": 62, "Sn 5s": 23, "Sn 5p": 12, "the rest": 2}, "shares_of_the_lowest_empty_state_percent": {"S 3p": 44, "Ge 4s": 33, "Ge 4p": 4, "Sn 5p": 2, "Sn 5s": 2, "the rest": 15}}, "structure": {"cell": {"a": 7.313, "b": 10.14, "c": 6.849, "beta": 105.2}, "sites": [["Sn", "4e", 0.1234, 0.0802, 0.2743], ["Ge", "4e", 0.3177, 0.7094, 0.4966], ["S", "4e", 0.0529, 0.6769, 0.9195], ["S", "4e", 0.2224, 0.5055, 0.415], ["S", "4e", 0.4906, 0.2159, 0.6873]], "relaxed_in": "r²SCAN+rVV10", "starting_structure": "a measured one from the Crystallography Open Database"}, "ground_state": {"method": "r²SCAN+rVV10", "program": "our DFT code", "energy_above_hull_meV_per_atom": 0, "magnetic_order": "none"}, "notes_on_the_results": {"notes": ["Part of Sn 5p lies far down, among the s bands, which pull its lower mark down to −12.7 eV, and can pull its centre too, which comes out at −4.07 eV, so neither is given as a value.", "Part of Ge 4p lies far down, among the s bands, which pull its lower mark down to −13.5 eV, and can pull its centre too, which comes out at −6.98 eV, so neither is given as a value.", "The remaining notes are on the crystal's structure and ground state.", "Learned potentials relaxed some other structures of this formula and put them higher, and DFT didn't calculate them, so one may still be lower."]}, "run_times": {"this_property": ["Our DFT code, r²SCAN+rVV10 single point with density of states (20 atoms, 48 k-points, 432-point k-mesh for the density of states): 90 s on 16 vCPUs (AMD EPYC)."]}}